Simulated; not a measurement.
{"formula": "KH3Se2O8", "space_group": "P2_1/c", "property": "point defect", "of": {"defect": "K vacancy"}, "method": {"name": "r²SCAN supercell at one k-point, searched from several starting structures in PBEsol, corrected for its size, and set against HSE06's band edges", "program": "VASP 6.6.1, with our DFT code for the band edges and the permittivity, and pydefect 0.10.1 for the correction"}, "notes": ["Charges from +3 to −1 were calculated, in a supercell of 112 atoms whose images lie 9.4 Å apart. There, at one mean-value k-point, away from Γ, VASP relaxed 16 defect structures with PBEsol, and then, with r²SCAN, the best at each charge that the defect held. A relaxation stops, often at its first step in the second functional, once it is predicted to gain under 4 meV more in the first or 8 meV in the second, and that gain is counted. One that runs out of steps may have up to 50 meV left. The size correction (after Kumagai and Oba) uses a static permittivity of 4.6 to 5.8 by axis.", "Only the nearest neighbours are listed, so longer bonds may be left out.", "The remaining notes are on the crystal's structure and ground state.", "The gap in r²SCAN is typically 20 to 30% too narrow, by our tests."], "caution": "Some of these results are doubtful; see the notes after them.", "structure": {"cell": {"a": 7.87, "b": 11.998, "c": 8.688, "beta": 111.07}, "sites": [["K", "4e", 0.1343, 0.2473, 0.0471], ["H", "4e", 0.2288, 0.5744, 0.4996], ["H", "4e", 0.2602, 0.6254, 0.8465], ["H", "4e", 0.3504, 0.571, 0.2029], ["Se", "4e", 0.0564, 0.4996, 0.2549], ["Se", "4e", 0.4315, 0.7163, 0.0763], ["O", "4e", 0.0485, 0.62, 0.7645], ["O", "4e", 0.0697, 0.1095, 0.278], ["O", "4e", 0.192, 0.0041, 0.649], ["O", "4e", 0.1933, 0.4964, 0.4625], ["O", "4e", 0.2497, 0.7098, 0.5442], ["O", "4e", 0.3782, 0.2206, 0.8802], ["O", "4e", 0.3975, 0.6345, 0.9066], ["O", "4e", 0.46, 0.626, 0.2347]], "relaxed_in": "r²SCAN", "starting_structure": "a measured one from the Crystallography Open Database"}, "values": {"stable_charges": null, "transition_levels": null, "formation_energy_with_fermi_level_at_valence_band_top_eV": null, "formation_energy_with_fermi_level_in_mid_gap_eV": null}, "ground_state": {"method": "r²SCAN", "program": "our DFT code", "energy_above_hull_meV_per_atom": 2, "magnetic_order": "none"}, "notes_on_the_results": {"notes": ["The band edges are HSE06's, by our DFT code, 5.8 eV apart. Aligned by the mean electrostatic potential, HSE06's valence-band top lies 0.84 eV below r²SCAN's, and its conduction-band bottom 0.51 eV above r²SCAN's, whose gap is 4.48 eV with the supercell's settings. Unless it is said below, a deep level stays put while those edges move, so its depth changes by that edge's shift.", "The defect's levels aren't settled, since at a charge of +3, +2 and +1 a run didn't finish or didn't settle.", "The study goes on without counting those runs of the defect, so none of the numbers below is settled. The perfect crystal itself may gain by the distortion that one of the defect's states sets off. As the Fermi level rises through the gap, the defect's charge goes from +3 to 0, then −1. (+3/0) isn't settled: at a charge of +2, a state that holds its electron may be missing. Whatever that state's energy, the charges +3 and +1 cross 1.30 eV above the valence-band top and 4.52 eV below the conduction-band bottom. (0/−1) lies 2.19 eV above the valence-band top and 3.64 eV below the conduction-band bottom: its hole traps itself on a single O (one with 1 Se neighbour). That comes from the closed shell's own orbital, counted from the band edge, which avoids the self-interaction that spreads such a carrier. This level moves with that edge, so HSE06's shift is no part of its depth.", "At a charge of −1, its 9 nearest O (at first 2.78 to 3.10 Å away) move about 0.05 Å outwards. At a charge of +3, one O atom nearby moves 1.6 Å towards the site, and then has 2 O at 1.37 to 1.52 Å, while 5 other O atoms move 0.9 to 1.4 Å. At a charge of 0 the defect has the trapped hole. 68% of its orbital is on one O, with 26% on another O nearby. The first O's bond to Se, of 1.62 Å, lengthens by 0.09 Å. Two other bonds of 1.05 Å, each between one H and one O, lengthen by between 0.43 and 0.53 Å. Farther out, one H at 2.68 Å moves most, by 0.70 Å.", "Formation energy, not settled: 0.61 eV with the Fermi level in mid-gap (−0.88 eV at the valence-band top and −2.30 eV at the conduction-band bottom), with a chemical potential, counted from the element at 0 K, of −4.63 eV for K, in equilibrium with solid SeO₂ from the Materials Project, solid (H₃O)HSeO₄ from the Materials Project and solid KHSeO₄ from the Materials Project. By these energies the crystal can't form from H₂ and O₂ at 1000 K and 1 bar (−0.71 eV for H and −1.10 eV for O), so the growth that needs the least of those gases is taken, whether or not it is the best. Where the energy is below zero, the defect would form until it had moved the Fermi level.", "At a charge of 0 the defect can capture an electron from the conduction-band bottom, which frees 3.64 eV. Its luminescence isn't settled, since its levels aren't, so these numbers are only for information. The atoms then move, by 3.7 amu^½ Å in mass-weighted distance, and give 2.05 eV to phonons, so the emission peaks at 1.59 eV. Of that relaxation, 0.42 eV is the correction for the cell's size, mostly for the ions' polarisation beyond it. The motion and its forces are only those within the cell. By the forces that set off that motion, the phonons' mean energy is 105 meV, and so the Huang–Rhys factor is 20. That makes the band 1.09 eV wide at half its height in the cold, and 1.11 eV at 300 K. The two states' parabolas cross 0.31 eV up, which is the classical barrier to capture without light. Any error in HSE06's gap passes into these energies.", "At a charge of +3, +2 and +1 at least one starting structure didn't settle, or rearranged the whole cell, and is left out.", "These further numbers aren't settled. A state at a charge of +2 isn't counted, since this method can't put a further, loosely held hole on the same footing as the trapped first one. If it is counted, then by r²SCAN's own states, at +3, +2, +1, 0 and −1, without the trapped one, (+3/+2) lies 0.37 eV above the valence-band top, and (+2/−1) lies 1.35 eV above the valence-band top."], "on_the_method": {"known_error": "This sort of defect wasn't checked systematically, but donors' levels deeper than 0.1 eV were 0.4 eV from measured ones on average, and anion vacancies' 0.6 eV; formation energies were 0.5 eV off for Schottky and Frenkel pairs, nearly all in halides, and a like calculation of neutral oxygen vacancies was 0.8 eV off."}}, "run_times": {"this_property": ["Our DFT code, r²SCAN single point (56 atoms, 12 k-points): 16 s on 16 vCPUs (Intel Xeon).", "Our DFT code, HSE06 single point with band energies (56 atoms, 8 k-points, bands at 1 k-point): 4.1 min on 32 vCPUs (Intel Xeon).", "Our DFT code, r²SCAN single point with band energies (56 atoms, 24 k-points, bands at 4 k-points): 23 s on 16 vCPUs (Intel Xeon).", "Our DFT code, r²SCAN DFPT Γ-point phonons, permittivity and Born charges with their ground state (56 atoms, 12 k-points, further k-points of its own for the field's response): 4.4 min on 16 vCPUs (Intel Xeon).", "pydefect, finite-size charge corrections, 24 runs: 2 to 6 s each on 4 vCPUs, summing to 76 s.", "Its runs, timed or not, include those on the perfect crystal, and any on an element, but not those behind its hull of competing phases."]}}